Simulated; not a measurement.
{"formula": "RbNiMnS3", "space_group": "P2_1/m", "property": "plasma frequency and Fermi velocity", "method": {"name": "r²SCAN", "program": "The DFT code and BoltzTraP2 26.3.1", "known_error": "In our tests on 28 metals, its plasma frequencies missed the measured ones by 13% in the median and were mostly too high, most of all in the magnets Fe and FeSn, at 1.7 and 2.6 times the measured."}, "notes": ["BoltzTraP2 interpolated the bands from 751 irreducible k-points. The sums over the Fermi surface are at 300 K, without spin–orbit coupling. The plasma frequency is Drude's, unscreened. All electrons are taken to have one mean free path λ, which isn't calculated. Correlations that make electrons heavier are left out.", "These are the figures of the magnetic order that is given, and can change much with that order.", "The remaining notes are on the crystal's structure and ground state.", "Without a U, r²SCAN can turn an insulating sulfide or selenide with moments into a metal, as r²SCAN did GaV₄S₈ in our tests, though most such metals had no gap in HSE06 either.", "r²SCAN can give a metal moments that are too large, or that the real one lacks, and can choose the wrong order."], "caution": "Some of these results are doubtful; see the notes after them.", "values": {"plasma_frequency_eV": 1.62, "rms_fermi_velocity_1e5_m_per_s": 3.35, "resistivity_times_mean_free_path_1e-16_ohm_m2": 70.5, "lowest_plasma_frequency_eV": 0.05, "highest_plasma_frequency_eV": 2.8, "resistivity_times_mean_free_path_along_best_axis_1e-16_ohm_m2": 24.3, "resistivity_times_mean_free_path_along_worst_axis_1e-16_ohm_m2": null}, "structure": {"cell": {"a": 8.648, "b": 3.561, "c": 9.415, "beta": 109.67}, "sites": [["Rb", "2e", 0.2025, 0.25, 0.2314], ["Ni", "2e", 0.0792, 0.25, 0.5939], ["Mn", "2e", 0.6517, 0.25, 0.1342], ["S", "2e", 0.1554, 0.25, 0.8471], ["S", "2e", 0.5214, 0.25, 0.8465], ["S", "2e", 0.8053, 0.25, 0.4685]], "relaxed_in": "r²SCAN", "starting_structure": "a calculated one from the Open Quantum Materials Database"}, "ground_state": {"method": "r²SCAN", "program": "dft", "energy_above_hull_meV_per_atom": 77, "magnetic_order": "antiferromagnetic"}, "notes_on_the_results": {"notes": ["The plasma frequency is 2.80 eV along b, 0.22 at 2° from [101] and 0.05 at 3° from [10−1], with a root mean square of 1.62. On their own k-mesh, these sums have 0.20 states per eV and atom at the Fermi level.", "The resistivity times λ is 24.3 × 10⁻¹⁶ Ω m² along b, 753 along [101] and 24000 at 5° from [10−1], with a harmonic mean of 70.5. A product of over 999 isn't given as a value, since it is only rough, and the k-mesh's noise can make it far too low.", "A plasma frequency under 0.2 eV may be mostly the k-mesh's noise.", "Its free electrons move almost only along one direction. Such a metal often opens a gap by a Peierls distortion, which needs a larger cell or less symmetry than the relaxation allows."]}, "run_times": {"this_property": ["r²SCAN single point with band energies, 9 runs (24 atoms, 192 k-points, spin-polarised): from 91 s (bands at 44 k-points) to 3.9 min (bands at 320 k-points) on 16 vCPUs (Intel Xeon), summing to 24 min.", "BoltzTraP2, band interpolation and Boltzmann transport, 4 runs (24 atoms, 16 bands): from 3 s (44 irreducible k-points) to 7 s (751 irreducible k-points) on 4 vCPUs (AMD EPYC), summing to 18 s.", "Together these used 6.4 vCPU-hours."]}}